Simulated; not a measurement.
{"formula": "C10H28Cl4N4O4", "space_group": "P-1", "property": "orbital make-up of the electronic states", "method": {"name": "r²SCAN+rVV10, with Löwdin's projections of the states", "program": "our DFT code", "known_error": "In our tests on 61 crystals, our DFT code and VASP agreed within 0.05 eV on a centre and 1 point on a share nine times in ten, but another choice of orbitals often changes a share by 10 to 60% of itself, and typically moves a centre by 0.1 eV, or by 0.3 for an early metal's d and 0.7 for a metal's p."}, "notes": ["Our DFT code projects the states on free atoms' orbitals, made orthogonal by Löwdin's method, and our own script averages over energy, so counts and shares are approximate.", "A shell's centre is the mean energy of the middle 80% of its filled states, over all its element's atoms, and its marks are the means around their 10% and 90% points. Its count includes its share of the bonds, so a formally empty shell has one too.", "Energies are from the valence-band top, and states are counted down to −12 eV. A shell may have gaps between its marks, so its centre is a mean and needn't be a level. Weight in a distant band can pull a mark far out, and the centre too.", "The shares of the highest filled and the lowest empty state are means over any states that are degenerate with them. Those within 0.3 eV can differ, since a flatter band nearby can outweigh that state.", "The rest of the states lies in shells that aren't named, such as most elements' outer s, or in no orbital, as between the atoms.", "The remaining notes are on the crystal's structure and ground state.", "In a crystal of molecules, the gap in r²SCAN+rVV10 was typically 35 to 45% narrower than by G₀W₀ in our tests."], "caution": "Some of these results are doubtful; see the notes after them.", "values": {"filled_shells": {"C 2p": {"electrons_per_atom": 2.9, "centre_eV": -4.99, "lower_mark_eV": -8.7, "upper_mark_eV": -2.4}, "H 1s": {"electrons_per_atom": 0.6, "centre_eV": -5.44, "lower_mark_eV": -10.2, "upper_mark_eV": -2.2}, "O 2p": {"electrons_per_atom": 4.3, "centre_eV": -4.12, "lower_mark_eV": -9.3, "upper_mark_eV": -0.9}, "N 2p": {"electrons_per_atom": 3.3, "centre_eV": -7.76, "lower_mark_eV": -10.6, "upper_mark_eV": -2.9}, "Cl 3p": {"electrons_per_atom": 5.7, "centre_eV": -0.47, "lower_mark_eV": -1.4, "upper_mark_eV": -0.1}}, "shares_within_0.3_eV_of_the_valence_band_top_percent": {"Cl 3p": 76, "O 2p": 13, "N 2p": 4, "C 2p": 4, "H 1s": 2, "the rest": 1}, "shares_within_0.3_eV_of_the_conduction_band_bottom_percent": {"N 2p": 25, "O 2p": 16, "H 1s": 14, "C 2p": 14, "the rest": 31}, "shares_of_the_highest_filled_state_percent": {"Cl 3p": 56, "O 2p": 24, "N 2p": 9, "C 2p": 6, "H 1s": 4, "the rest": 1}, "shares_of_the_lowest_empty_state_percent": {"N 2p": 24, "O 2p": 16, "H 1s": 15, "C 2p": 14, "Cl 3p": 1, "the rest": 31}}, "structure": {"cell": {"a": 7.645, "b": 8.307, "c": 8.623, "alpha": 67.17, "beta": 68.03, "gamma": 88.73}, "sites": [["C", "2i", 0.1149, 0.1019, 0.109], ["C", "2i", 0.1272, 0.309, 0.257], ["C", "2i", 0.1426, 0.291, 0.0841], ["C", "2i", 0.3769, 0.804, 0.4417], ["C", "2i", 0.3852, 0.7636, 0.283], ["H", "2i", 0.0217, 0.9702, 0.7804], ["H", "2i", 0.038, 0.3574, 0.0327], ["H", "2i", 0.1018, 0.7843, 0.3], ["H", "2i", 0.125, 0.0957, 0.9815], ["H", "2i", 0.1367, 0.4475, 0.2363], ["H", "2i", 0.1853, 0.5753, 0.6355], ["H", "2i", 0.2283, 0.725, 0.7191], ["H", "2i", 0.2385, 0.2513, 0.3017], ["H", "2i", 0.2683, 0.8154, 0.0891], ["H", "2i", 0.2828, 0.3589, 0.9783], ["H", "2i", 0.3624, 0.6216, 0.3212], ["H", "2i", 0.3831, 0.9448, 0.4092], ["H", "2i", 0.4757, 0.1793, 0.8286], ["H", "2i", 0.4995, 0.7583, 0.4736], ["O", "2i", 0.046, 0.7888, 0.5866], ["O", "2i", 0.2681, 0.023, 0.1571], ["N", "2i", 0.2067, 0.7106, 0.6106], ["N", "2i", 0.2425, 0.839, 0.208], ["Cl", "2i", 0.1759, 0.339, 0.6331], ["Cl", "2i", 0.3509, 0.7622, 0.8711]], "relaxed_in": "r²SCAN+rVV10", "starting_structure": "a measured one from the Crystallography Open Database"}, "ground_state": {"method": "r²SCAN+rVV10", "program": "our DFT code", "energy_above_hull_meV_per_atom": 315, "magnetic_order": "none"}, "notes_on_the_results": {"notes": ["What a shell has below the lowest energy that is counted, as in the 2s bands of N, O and F, is left out, so its count can be short. That limit may run through a band here, so the marks and centres of H 1s and N 2p may depend on it."]}, "run_times": {"this_property": ["Our DFT code, r²SCAN+rVV10 single point with density of states (50 atoms, 4×4×4 k-mesh, 8×8×8 k-mesh for the density of states): 99 s on 16 vCPUs (AMD EPYC)."]}}